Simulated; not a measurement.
{"formula": "C16H12MnN2O4", "space_group": "P-1", "property": "band gap", "method": {"name": "HSE06, without phonons or spin–orbit coupling", "program": "dft", "known_error": "In our tests on eight chalcogenides of divalent manganese, HSE06 missed the measured gap by 0.3 eV on average, and was about 1 eV too narrow in the one oxide."}, "notes": ["Whether the gap is direct is judged in the zone of the magnetic cell, which is twice as large as the crystal's primitive cell and folds its bands.", "Excitations within a partly filled d shell can absorb light far below this gap.", "The remaining notes are on the crystal's structure and ground state.", "r²SCAN+rVV10 can choose the wrong magnetic order, or give one to a crystal that really has none."], "values": {"band_gap_eV": 2.66, "gap_type": "indirect, but nearly direct", "least_direct_gap_eV": 2.68}, "structure": {"cell": {"a": 4.914, "b": 7.838, "c": 9.495, "alpha": 69.05, "beta": 79.76, "gamma": 74.23}, "sites": [["N", "2i", 0.0412, 0.8127, 0.8503], ["H", "2i", 0.0746, 0.5218, 0.5915], ["H", "2i", 0.136, 0.7397, 0.3512], ["H", "2i", 0.2514, 0.5176, 0.1716], ["H", "2i", 0.2754, 0.3137, 0.0172], ["H", "2i", 0.3557, 0.9262, 0.7035], ["H", "2i", 0.3944, 0.1827, 0.5214], ["Mn", "1a", 0, 0, 0], ["C", "2i", 0.059, 0.607, 0.6619], ["C", "2i", 0.1216, 0.415, 0.2068], ["C", "2i", 0.1286, 0.3068, 0.1175], ["C", "2i", 0.2203, 0.8297, 0.7248], ["C", "2i", 0.2317, 0.7355, 0.623], ["C", "2i", 0.3385, 0.7696, 0.3529], ["C", "2i", 0.4111, 0.7751, 0.4806], ["C", "2i", 0.5027, 0.8167, 0.2027], ["O", "2i", 0.2487, 0.1601, 0.8092], ["O", "2i", 0.3783, 0.8282, 0.0924]], "relaxed_in": "r²SCAN+rVV10", "starting_structure": "a measured one from the Crystallography Open Database"}, "ground_state": {"method": "r²SCAN+rVV10", "program": "dft", "energy_above_hull_meV_per_atom": 219, "band_gap_eV": 1.16, "magnetic_order": "antiferromagnetic"}, "notes_on_the_results": {"notes": ["The remaining notes are on the crystal's structure and ground state.", "Its volume ends 5% smaller than in the measured structure from which it began. The calculation leaves out thermal and zero-point expansion."]}, "run_times": {"this_property": ["HSE06 single point with band energies (70 atoms, 12 k-points, bands at 6 k-points, spin-polarised): 72 s on 32 vCPUs (AMD EPYC)."]}}